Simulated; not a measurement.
{"formula": "In4SnSe8", "space_group": "R3m", "property": "electronic permittivity and Born charges", "method": {"name": "HSE06 perturbation theory, with the ions held, on the structure from r²SCAN+rVV10", "program": "dft", "known_error": "In our tests of HSE06 on 19 crystals without moments, the electronic permittivity was typically 2% from the measured one, and at worst 35% too low."}, "notes": ["The structure's stability wasn't tested in HSE06.", "The values leave out spin–orbit coupling."], "caution": "Some of these results are doubtful; see the notes after them.", "structure": {"cell": {"a": 7.906, "c": 19.347}, "sites": [["In", "3a", 0, 0, 0], ["In", "9b", 0.152, 0.848, 0.4665], ["Sn", "3a", 0, 0, 0.6205], ["Se", "3a", 0, 0, 0.3804], ["Se", "3a", 0, 0, 0.8664], ["Se", "9b", 0.1546, 0.8454, 0.716], ["Se", "9b", 0.1677, 0.8323, 0.2166]], "relaxed_in": "r²SCAN+rVV10", "starting_structure": "a calculated one, made by putting other elements into a structure from the Materials Project or the Crystallography Open Database and relaxing it with the learned potential PET-OMat"}, "values": {"electronic_permittivity": null, "refractive_index": null, "principal_refractive_indices": null, "birefringence": null, "reflectance_below_the_gap": null, "electronic_polarisability_Å3_per_formula_unit": null, "electronic_permittivity_tensor": null, "born_charges_e": null}, "ground_state": {"method": "r²SCAN+rVV10", "program": "dft", "energy_above_hull_meV_per_atom": 12, "magnetic_order": "none"}, "notes_on_the_results": {"notes": ["The numbers that follow are only as calculated, and are too unsure to count as results. The response to a field didn't converge with the k-points of our usual mesh, and no finer one was run.", "Electronic permittivity ε∞, with the ions held: 7.60 in the plane of a and b and 7.88 along c, with a mean of 7.69. Well below the gap and above the vibrations, the mean gives a refractive index of 2.774, and the birefringence is 0.052, with the higher index for a field along c.", "Born charges in e, as means over directions, with their range over an element's sites: In +3.46 to +3.55, Sn +4.10, Se −2.73 to −1.80.", "Where the gap without exact exchange is narrow or closed, as it is here, HSE06's electronic permittivity can be far off.", "The remaining notes are on the crystal's structure and ground state.", "In r²SCAN+rVV10, a gap as narrow as this crystal's is often half the real one, or less."]}, "run_times": {"this_property": ["HSE06 single point (13 atoms, 3×3×3 k-mesh): 49 s on 16 vCPUs (Intel Xeon).", "HSE06 DFPT permittivity and Born charges with their ground state (13 atoms, 3×3×3 k-mesh): 12 min on 32 vCPUs (Intel Xeon).", "Together these used 6.8 vCPU-hours."]}}